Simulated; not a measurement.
{"property": "core-level binding energies and their shifts (XPS)", "surface": "bare Co(0001)", "species": "Cl (chlorine atom), adsorbed whole. It is bonded to 3 Co of the surface, in a hollow with an atom of the next layer beneath it.", "structure_from": "r²SCAN+rVV10 in our DFT code relaxed it, after a search with a learned potential. It's the lowest structure found in which the adsorbate stays whole, and its reactions, which may lead lower, weren't searched for. In that functional it lies at -4.00 eV from the clean slab and the free adsorbate.", "series": ["Core levels after adsorption of single atoms on bare Co(0001), changing the element", "Core levels after adsorption of Cl on the close-packed faces of bare metals, changing the metal", "Core levels after adsorption of Cl on the metals, nitrides and oxides that meet in selective deposition, changing the surface"], "slab": "The slab was cut from the bulk crystal, with 4 atomic layers. The lowest 2 are held at the bulk's places. Here its cell has 64 Co and Cl in all, on 0.84 nm², which makes 1.19 of the added species per nm².", "definition": "A binding energy is the energy that takes one electron out of that atom's core shell, with the other electrons relaxed and the nuclei held, as in the main line of an X-ray photoelectron spectrum (XPS). It counts from the Fermi level. For a shift from a gas, the clean face's work function is added. A shift is this line less the other, so that a positive one is a higher binding energy. Its initial-state part is the change in the depth of the shell's Kohn–Sham level without a hole, and its final-state part is the rest, which is negative where the hole is better screened. Satellites, multiplets and vibrations are left out.", "method": "Plane-wave PAW DFT in VASP 6.6.1, in r²SCAN, RPBE and PBEsol, all on that one structure, with a cutoff of 450 eV, real-space projectors, Gaussian smearing of 0.15 eV, a shifted 3×3 mesh, and the Coulomb kernel cut off across the vacuum. The PAW files are Co and Cl_GW. Each energy is the difference of two self-consistent total energies, with and without the hole (ΔSCF). The hole is spherical and has no spin, and the rest of the core is frozen. The runs are spin-polarised, with a free moment. The electron goes to the Fermi level. Our own classical correction, for a charge and its mirror image with the calculated dipole, takes out the repulsion of the hole's periodic images. Charges are Bader's, from critic2, and count the hole's own. They're only a rough guide to a shift, since a hole makes its atom's basin swell, and the border between two atoms of one element moves easily. So a species' gain of Bader electrons overstates what the hole draws from the slab, most of all where its atom is bonded to the surface. A bond here is a distance within about 0.4 Å of the sum of two covalent radii.", "scale": "The calculation gives only differences, so each functional is made to match one measured line of each element, which no shift depends on: Cl 2p3/2 at 207.39 eV in HCl gas (as given by Beach, 1985); Co 2p3/2 at 778.06 eV from the Fermi level in CoTe₂ (as given by Shelke et al., 2025).", "known_errors": "Our lab check was on faces of metals, clean and with atoms or small molecules. r²SCAN missed 19 measured shifts of the substrate's own top atoms by 0.07 eV on average, or 20% of their mean size (RPBE by 0.06 eV and PBEsol by 0.06 eV), and by 0.1 at most, and had the right sign in 15 of the 15 of 0.2 eV or more. It missed 34 binding energies by 0.20 eV on average, or 0.05% (RPBE by 0.26 eV and PBEsol by 0.27 eV), and by 0.7 at most. In a change of those from one species or surface to another it missed by 0.29 eV, or 23% of the changes' mean size. That met our own marks. The scale of Co is set in a metallic crystal, and carries over to other materials less well. On such scales r²SCAN's binding energies of gases were off from measurements by -0.1 to +0.1 eV for Sn, -1.2 to -0.3 eV for Ti, -1.1 to -0.3 eV for Cr, +0.3 to +0.4 eV for Fe and +0.2 to +0.9 eV for Co (at most 0.3%), and no other element was tested. A distance between such a line and another element's has that error too, and shifts between like compounds should be surer. On the molecules by which we chose the PAW files, r²SCAN's shifts differed on average from those of all-electron PySCF, whose whole core relaxes, by 0.09 eV for Cl (3%; 7 molecules; 0.03 eV in the final-state part alone) and 0.04 eV for Co (5%; 2 molecules; 0.17 eV in the final-state part alone). In tests on Al, Cu or Ru, a line moved by 0.02 eV on average and 0.07 at most with the holes twice as far apart, at the same coverage (6 holes, in PBEsol); by 0.01 eV on average and 0.02 at most with a finer k-mesh (6 holes, in PBEsol); by 0.04 eV on average and 0.14 at most with a cutoff of 600 eV and exact projectors (6 holes, in r²SCAN). At the top of a tall species the holes' distance moved one by 0.11 eV. No thicker slab of a metal was tested. No shift of a surface species from a free molecule was checked against measurements, and such a one also has the error of the face's vacuum level. The lines are for this coverage, and include the field of the species in the other cells. In three PBEsol tests outside metals, a quarter of the coverage moved a line by 0.14 to 0.37 eV, or 14 to 27% of the species' change to the vacuum level. A line also depends on its structure: bonds 0.02 Å shorter moved one molecule's Hf 4f by 0.22 eV.", "substrate": {"about": "Its own lines are of a hole in a supercell of 36 atoms of the bulk crystal, at the slab's calculated lattice. The scales' crystals have lattices of their own, so even a pure metal's line can differ a little from the one that sets its scale.", "binding_energy_eV": {"Co 2p3/2": {"r²SCAN": 778.42, "RPBE": 778.29, "PBEsol": 778.35}}, "clean_face's_work_function_eV": {"r²SCAN": 5.01, "RPBE": 4.78, "PBEsol": 5.1}, "work_function_with_the_species_in_r²SCAN_eV": 5.0}, "lines": [{"line": "Cl 2p3/2", "atom": "Cl1", "which_is": "Cl, bonded to 3 Co of the surface", "atoms_like_it_with_itself": 1, "bond_lengths_ang": {"surface Co": [2.33, 2.33, 2.33]}, "height_over_the_clean_face's_outermost_heavy_atom_ang": 1.9, "binding_energy_eV": {"r²SCAN": 198.67, "RPBE": 198.75, "PBEsol": 198.76}, "shifts": [{"from": "free HCl's Cl bonded to H", "eV": {"r²SCAN": -3.71, "RPBE": -3.86, "PBEsol": -3.52}, "initial-state_part_in_r²SCAN_eV": 0.64, "final-state_part_in_r²SCAN_eV": -4.35}], "in_r²SCAN": {"bader_charge_without_and_with_the_hole_e": [-0.54, -0.05], "species'_gain_of_bader_electrons_with_the_hole": 0.5, "correction_for_the_hole's_images_already_included_eV": -0.02}}, {"line": "Co 2p3/2", "atom": "Co2", "which_is": "surface Co bonded to 9 Co, and to Cl of the species", "atoms_like_it_with_itself": 3, "bond_lengths_ang": {"Co": "2.43 to 2.55", "species Cl": [2.33]}, "height_over_the_clean_face's_outermost_heavy_atom_ang": 0.1, "doubt": "The atom has a moment, so its measured line is split by the hole's spin, and this is only about the mean of those parts.", "binding_energy_eV": {"r²SCAN": 778.25, "RPBE": 778.09, "PBEsol": 778.14}, "shifts": [{"from": "the substrate's own line", "eV": {"r²SCAN": -0.17, "RPBE": -0.2, "PBEsol": -0.21}, "initial-state_part_in_r²SCAN_eV": -0.2, "final-state_part_in_r²SCAN_eV": 0.03}], "in_r²SCAN": {"bader_charge_without_and_with_the_hole_e": [0.12, 0.0], "moment_without_and_with_the_hole_muB": [1.84, 0.52], "correction_for_the_hole's_images_already_included_eV": 0.0}}], "agreement_of_the_functionals": {"shifts_whose_sign_they_agree_on": 2, "shifts_whose_sign_they_disagree_on": 0, "their_mean_span": "0.19 eV, or 10% of the shifts' mean size"}, "clean_face's_top_atoms'_binding_energies_in_r²SCAN_eV": ["Co bonded to 9 Co, 0.0 Å deep: 778.28", "Co bonded to 12 Co, 1.9 Å deep: 778.47"], "structure": {"about": "In Å, with z along the outward normal. The atoms with lines are numbered, and the rest of the species and the slab's nearest atoms follow.", "cell_ang": [[9.853, 0.0, 0.0], [-4.927, 8.533, 0.0], [0.0, 0.0, 18.0]], "atoms": ["Cl1 0.00 0.00 0.00", "Co2 1.27 -0.74 -1.80", "Co -1.28 -0.74 -1.81", "Co 0.00 1.47 -1.81", "Co 1.22 -2.12 -3.79", "Co 2.45 0.00 -3.79", "Co 2.47 -2.85 -1.89", "Co 3.70 -0.72 -1.89", "Co -0.01 0.00 -3.75", "Co 0.00 -2.87 -1.89", "Co 2.49 1.43 -1.89", "Co 3.69 -2.13 -3.81", "Co -2.49 1.43 -1.89", "Co -1.24 -2.12 -3.79", "Co 1.22 2.13 -3.79"]}, "run_times": ["the ground state of a slab in VASP, in PBEsol and then RPBE and then r²SCAN (65 atoms): 4,146 s on 16 vCPUs (AMD EPYC).", "a core hole of a slab in VASP, in PBEsol and then RPBE and then r²SCAN, 2 runs (65 atoms): 3,716 to 7,049 s each on 16 vCPUs (AMD EPYC, Intel Xeon)."]}